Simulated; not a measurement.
{"formula": "Ag2GaAlS4", "space_group": "I-4", "property": "point defect", "of": {"defect": "Mg on Ga's site"}, "method": {"name": "HSE06 supercell at one k-point, with the atoms held where r²SCAN left them after a search in PBEsol, and corrected for its size", "program": "VASP 6.6.1, with our DFT code for the band gap and the permittivities, and pydefect 0.10.1 for the correction", "known_error": "Only two deep acceptors' levels were checked, which were 0.06 and 0.13 eV deeper than measured; it binds localised holes less deeply than our study in r²SCAN, by up to 2 eV in the widest gaps."}, "notes": ["Charges from +1 to −1 were calculated, in a supercell of 48 atoms whose images lie 10.5 Å apart. There, at one mean-value k-point, away from Γ, VASP relaxed seven defect structures with PBEsol, and then, with r²SCAN, the best at each charge that the defect held. A relaxation stops, often at its first step in the second functional, once it is predicted to gain under 4 meV more in the first or 8 meV in the second, and that gain is counted. One that runs out of steps may have up to 50 meV left. The size correction (after Kumagai and Oba) uses a static permittivity of 8.2 to 8.3 by axis.", "Only the nearest neighbours are listed, so longer bonds may be left out.", "The remaining notes are on the crystal's structure and ground state.", "r²SCAN puts Cu's and Ag's filled d levels too high, so such a compound's gap is typically 0.6 to 1.1 eV too narrow, and can close."], "caution": "Some of these results are doubtful; see the notes after them.", "structure": {"cell": {"a": 5.745, "c": 10.36}, "sites": [["Ag", "2a", 0, 0, 0], ["Ag", "2c", 0, 0.5, 0.25], ["Ga", "2b", 0, 0, 0.5], ["Al", "2d", 0, 0.5, 0.75], ["S", "8g", 0.2078, 0.2514, 0.6262]], "relaxed_in": "r²SCAN", "starting_structure": "a calculated one from the Open Quantum Materials Database"}, "values": {"host_band_gap_eV": 2.71, "stable_charges": [0, -1], "further_charges_may_be_stable": true, "transition_levels": [{"charges": "0/-1", "above_valence_band_eV": null, "below_conduction_band_eV": null}]}, "ground_state": {"method": "r²SCAN", "program": "our DFT code", "energy_above_hull_meV_per_atom": 1, "magnetic_order": "none"}, "notes_on_the_results": {"notes": ["VASP then ran HSE06 on three of the defect's structures and on the perfect cell, with the atoms held. Those are the states that were stable in r²SCAN or might become so, and the hybrid hasn't tested any other charge. The valence-band top is the perfect cell's highest level, moved by r²SCAN's step from its k-point to the true top, and the gap of 2.7 eV is HSE06's by our DFT code.", "A carrier is widely spread in the hybrid. In so small a cell its exchange with itself and the size correction then make its level too deep, so that isn't settled. In our tests such acceptors came out 0.15 to 0.35 eV deeper than measured.", "As the Fermi level rises through the gap, the defect's charge goes from 0 to −1. (0/−1) isn't settled, and came out 0.39 eV above the valence-band top and 2.32 eV below the conduction-band bottom. No positive state was found to be stable in the gap (but no starting structure put a second hole into the first one's distortion).", "Counting from the valence-band top, the study from r²SCAN's energies, in the same gap, has (0/−1) at 0.60 eV. That study's energy at a charge of 0 isn't plain r²SCAN's, whose self-interaction tends to spread a carrier. The trapped hole's energy is taken from its orbital, as calculated in the same structure without that carrier.", "At a charge of −1, it has 4 S at 2.39 Å, where Ga had 4 S at 2.28 Å. At a charge of 0, with one unpaired electron and 49% of the atoms' spin on two Ag and two S, it has 4 S at 2.39 to 2.45 Å, where Ga had 4 S at 2.28 Å.", "At a charge of 0 a carrier has a wide orbital, which in so small a cell gains up to 0.13 eV too much by exchange with itself, so it may be bound that much less. With self-interaction taken out, the study in r²SCAN traps a hole 0.60 eV from the valence-band top, at a charge of 0. Methods can differ by half an eV or more on such a carrier, even on one structure.", "HSE06 often makes so wide a gap too narrow, by a few tenths of an eV or, in the widest, by over 2 eV, so levels may lie further from one edge or both than is given, and one just inside the true gap may be missed."]}, "run_times": {"this_property": ["Our DFT code, r²SCAN single point (8 atoms, 4×4×4 k-mesh): 5 s on 4 vCPUs (Intel Xeon 6975P-C).", "Our DFT code, HSE06 single point with band energies (8 atoms, 4×4×4 k-mesh, bands at 2 k-points): 46 s on 16 vCPUs (AMD EPYC).", "Our DFT code, r²SCAN single point with band energies (8 atoms, 5×5×5 k-mesh, bands at 4 k-points): 10 s on 4 vCPUs (AMD EPYC).", "Our DFT code, r²SCAN DFPT Γ-point phonons, permittivity and Born charges with their ground state (8 atoms, 5×5×5 k-mesh, further k-points of its own for the field's response): 37 s on 16 vCPUs (AMD EPYC).", "pydefect, finite-size charge corrections, 12 runs: 2 s each on 4 vCPUs, summing to 24 s.", "Its runs, timed or not, include those on the perfect crystal, and the semilocal search for the defect's structures."]}}